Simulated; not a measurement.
{"formula": "ZnInGaO4", "crystal": "ordered InGaZnO4", "space_group": "R3m", "property": "how much a point defect lowers the lattice thermal conductivity", "of": {"defect": "Be on In's site", "site": "3a (0, 0, 0.2153)", "charge": -1, "unpaired_electrons": 0, "guest's_distance_from_that_site_in_r²SCAN_Å": 0.82, "masses_amu": {"Be": 9.0, "In": 114.8}, "1e20_per_cm3_as_percent_of_the_atoms": 0.12}, "series": ["Defects on In's site in ordered InGaZnO4, at a charge of −1, as scatterers of heat", "Be on In's site in ordered InGaZnO4, at each charge, as a scatterer of heat", "Be on In's site in different crystals, at a charge of −1, as a scatterer of heat"], "method": {"programs": "VASP 6.6.1 for the forces, phono3py 4.13 for three-phonon scattering and the Boltzmann equation, FourPhonon 1.3 for four-phonon scattering, and our own scripts for the sum over the three lowest branches, isotope scattering (by Tamura's formula), relaxations, force constants and T-matrix", "steps": ["The defect's spin and starting structure were taken from a separate search of ours in VASP, among several structures. By that search's energies in r²SCAN, set against HSE06's band edges, this is its stable charge for Fermi levels from 0.9 to 3.03 eV above the valence-band top, in a gap of 3.03 eV.", "It was relaxed in r²SCAN in supercells of 63 and 175 sites, and from r²SCAN's structure in HSE06 and in PBEsol in 63, each at that method's own lattice constants, in a uniform background charge. Its distances and stretching constants are given for the large supercell in r²SCAN, and for the small one in the other two.", "In each of those, force constants were calculated for the guest and its first neighbours, and for any far-moved or spin-bearing atoms and their neighbours, by moves of ±0.02 Å, with symmetry used for equivalent atoms. In r²SCAN's small supercell that was done for the nearest 18 atoms, out to about the second neighbours, and every method takes the outer ones' part from there. HSE06 and PBEsol take the change from the small supercell to the large one from r²SCAN. Further out, to about 9 Å, the change in the force constants comes from the defect's strain and the pure crystal's third-order constants.", "Each phonon's rate of scattering is the T-matrix's, which holds to all orders for one defect in an endless crystal (after Mingo and others, 2010). It's averaged over the defect's orientations, multiplied by the concentration, and added to the phonon's other rates. A rate that is given for a frequency is a weighted mean over the phonons within about 12% of it, each scaled to it as the fourth power (or within about 20% and as the square, for the pure crystal's). So near a sharp resonance it can be far from the rate at that very frequency. Mass and bonds interfere, so their separate parts don't add up to the whole. A resonance here is a frequency at which one scattering channel's phase shift rises through an odd multiple of π/2, where that channel scatters as strongly as it can. It may be sharp or very broad, and is counted only if the shift goes on by at least 0.1π before it falls back. The shifts are found with the crystal's spectrum smoothed over about 0.2% of its highest frequency, so a resonance that needs a sharper feature of that spectrum, such as a flat band's edge, isn't counted. In 200 tests on coarser grids of frequencies and wavevectors, 96% gave the same result within 3%. In the others the lowest resonance moved by up to 60%, or was found on only one grid.", "The pure crystal was relaxed in each method, at 0 K and with no thermal expansion. HSE06's was relaxed in r²SCAN with the hybrid's change in the forces and stress added, as found in a supercell of 63 atoms.", "Its harmonic force constants come from moving each atom by ±0.02 Å, in r²SCAN in a supercell of 224 atoms. HSE06's and PBEsol's are those, plus the method's own difference from r²SCAN in 63 atoms. Each supercell has one k-point, away from Γ, and a cutoff of 420 eV. The dipoles' long-range part has VASP's Born charges in PBEsol, and the electronic permittivity in r²SCAN from our DFT code. It's multiplied by 1.07 in HSE06 and 0.89 in PBEsol, as fitted to their distant force constants.", "Its third- and fourth-order constants were fitted to the forces in small, randomly shaken supercells, in r²SCAN and in PBEsol. HSE06 has no fit of its own. It takes r²SCAN's, with the third order multiplied by 0.97, the ratio of the two methods' cubic forces in one shaken supercell.", "The conductivity is the lattice's alone, with three-phonon, four-phonon and natural isotope scattering, and is a mean over directions unless one is named. Relaxation times were summed over a mesh of 4,761 wavevectors, except in the three lowest branches, which our own script summed over 6,000 distinct ones that crowd towards Γ. There the three- and four-phonon rates are interpolated, with the three-phonon ones near Γ calculated on meshes two and four times as fine. For longer waves than were calculated, both are taken to fall as the square of the frequency. What the full solution of the Boltzmann equation adds to the relaxation times' result was taken from a mesh of 729 wavevectors, and the tunnelling between branches was added."], "known_error": "This method missed our pass mark against measurements at 300 K. For 11 impurities that give few free carriers, r²SCAN's added thermal resistivity is typically off by a factor of 1.6, either way, where the mark was 1.5. The worst three are off by 2.5 to 3, and the conductivity itself typically by 22%. Of 21 pairs of their samples that differ clearly, 15 are in the right order. A twelfth impurity gave no result. No oxide is in that check. It's much worse for dopants that give free carriers. For five in Si, 3C-SiC and GaN, the measured added resistivity is typically four times r²SCAN's, and can be far more, probably because the carriers' own scattering is left out. So these values aren't those of a crystal with that many free carriers. The change in the force constants is cut off beyond the nearest atoms, in every method alike. Against r²SCAN's own forces for a frozen sound wave, on ten dopants, that put the bonds' part of the scattering off by about 10% in the middle of the acoustic band, and by a typical factor of 1.5 (2.7 at worst) at the lowest frequencies tested, either way. Against published calculations of 12 defects, r²SCAN's added resistivity is within 40% for nine. For three shallow dopants it's about two to four times smaller than theirs, which we haven't explained."}, "results": {"r²SCAN": {"mean_conductivity_at_300_K_without_free_carriers_W_per_m_K": {"pure": 24.6, "1e17 per cm³": 24.6, "1e18 per cm³": 24.6, "1e19 per cm³": 24.0, "1e20 per cm³": 20.5, "1e21 per cm³": 12.2}, "defects_per_cm3_that_lower_it_by": {"a tenth": 4.9e+19, "half": 9.6e+20}, "with_1e20_defects_per_cm3": {"fall_at_300_K_percent": 17, "added_thermal_resistivity_at_300_K_m_K_per_kW": 8.3, "conductivity_at_300_K_with_part_of_the_scattering_W_per_m_K": {"the change of mass alone": 22.8, "the change of the bonds alone": 19.9}, "other_conductivities_W_per_m_K": {"across c, at 300 K": {"pure": 27.8, "with_defects": 22.5}, "along c, at 300 K": {"pure": 18.2, "with_defects": 16.4}, "at 200 K": {"pure": 43.5, "with_defects": 33.0}, "at 400 K": {"pure": 17.2, "with_defects": 15.0}, "at 600 K": {"pure": 10.6, "with_defects": 9.71}, "with boundaries that limit free paths to 20 nm, at 300 K": {"pure": 5.76, "with_defects": 4.88}, "with boundaries that limit free paths to 100 nm, at 300 K": {"pure": 10.4, "with_defects": 8.26}, "with boundaries that limit free paths to 1000 nm, at 300 K": {"pure": 17.0, "with_defects": 13.4}}, "below_which_half_of_the_heat_is_carried_by_relaxation_times_at_300_K": {"frequency_THz": {"pure": 1.7}, "free_path_nm": {"pure": 180}}, "mean_scattering_rates_of_phonons_at_300_K_per_ns": {"0.5 THz": {"by_the_defects": 0.031, "by_their_mass_alone": 0.013, "by_their_bonds_alone": 0.019, "in_the_pure_crystal": 1.8}, "1 THz": {"by_the_defects": 0.5, "by_their_mass_alone": 0.19, "by_their_bonds_alone": 0.33, "in_the_pure_crystal": 8.0}, "1.5 THz": {"by_the_defects": 2.6, "by_their_mass_alone": 0.92, "by_their_bonds_alone": 1.9, "in_the_pure_crystal": 21}, "2 THz": {"by_the_defects": 6.6, "by_their_mass_alone": 1.8, "by_their_bonds_alone": 7.6, "in_the_pure_crystal": 37}, "3 THz": {"by_the_defects": 52, "by_their_mass_alone": 13, "by_their_bonds_alone": 70, "in_the_pure_crystal": 130}, "4 THz": {"by_the_defects": 95, "by_their_mass_alone": 30, "by_their_bonds_alone": 90, "in_the_pure_crystal": 170}}}, "lowest_resonance": {"frequency_THz": 4.1}, "the_guest's_neighbours": [{"to": "3 O", "distance_Å": 1.64, "stretching_constant_eV_per_Å2": 5.3}, {"to": "3 O", "distance_Å": 2.86, "stretching_constant_eV_per_Å2": -1.2}], "In's_neighbours_in_the_pure_crystal": [{"to": "6 O", "distance_Å": 2.19, "stretching_constant_eV_per_Å2": 4.3}], "principal_stiffnesses_against_moving_that_atom_alone_eV_per_Å2": {"Be": [6.3, 14.2, 14.2], "In in the pure crystal": [10.3, 19.5, 19.5]}}, "HSE06": {"mean_conductivity_at_300_K_without_free_carriers_W_per_m_K": {"pure": 25.5, "1e17 per cm³": 25.5, "1e18 per cm³": 25.4, "1e19 per cm³": 24.8, "1e20 per cm³": 21.2, "1e21 per cm³": 12.6}, "defects_per_cm3_that_lower_it_by": {"a tenth": 4.9e+19, "half": 9.6e+20}, "with_1e20_defects_per_cm3": {"fall_at_300_K_percent": 17, "added_thermal_resistivity_at_300_K_m_K_per_kW": 8.0, "conductivity_at_300_K_with_part_of_the_scattering_W_per_m_K": {"the change of mass alone": 23.6, "the change of the bonds alone": 20.6}, "other_conductivities_W_per_m_K": {"across c, at 300 K": {"pure": 28.7, "with_defects": 23.2}, "along c, at 300 K": {"pure": 19.1, "with_defects": 17.1}, "at 200 K": {"pure": 44.8, "with_defects": 33.8}, "at 400 K": {"pure": 17.8, "with_defects": 15.4}, "at 600 K": {"pure": 11.0, "with_defects": 10.0}, "with boundaries that limit free paths to 20 nm, at 300 K": {"pure": 5.88, "with_defects": 4.96}, "with boundaries that limit free paths to 100 nm, at 300 K": {"pure": 10.7, "with_defects": 8.45}, "with boundaries that limit free paths to 1000 nm, at 300 K": {"pure": 17.4, "with_defects": 13.7}}, "below_which_half_of_the_heat_is_carried_by_relaxation_times_at_300_K": {"frequency_THz": {"pure": 1.7}, "free_path_nm": {"pure": 180}}, "mean_scattering_rates_of_phonons_at_300_K_per_ns": {"0.5 THz": {"by_the_defects": 0.03, "by_their_mass_alone": 0.012, "by_their_bonds_alone": 0.018, "in_the_pure_crystal": 1.7}, "1 THz": {"by_the_defects": 0.47, "by_their_mass_alone": 0.18, "by_their_bonds_alone": 0.31, "in_the_pure_crystal": 8.2}, "1.5 THz": {"by_the_defects": 2.4, "by_their_mass_alone": 0.89, "by_their_bonds_alone": 1.8, "in_the_pure_crystal": 20}, "2 THz": {"by_the_defects": 6.5, "by_their_mass_alone": 1.8, "by_their_bonds_alone": 6.7, "in_the_pure_crystal": 35}, "3 THz": {"by_the_defects": 44, "by_their_mass_alone": 12, "by_their_bonds_alone": 63, "in_the_pure_crystal": 120}, "4 THz": {"by_the_defects": 93, "by_their_mass_alone": 29, "by_their_bonds_alone": 94, "in_the_pure_crystal": 170}}}, "lowest_resonance": {"frequency_THz": 4.1}, "the_guest's_neighbours": [{"to": "3 O", "distance_Å": 1.64, "stretching_constant_eV_per_Å2": 5.0}, {"to": "3 O", "distance_Å": 2.88, "stretching_constant_eV_per_Å2": -1.2}], "In's_neighbours_in_the_pure_crystal": [{"to": "6 O", "distance_Å": 2.19, "stretching_constant_eV_per_Å2": 4.1}], "principal_stiffnesses_against_moving_that_atom_alone_eV_per_Å2": {"Be": [6.6, 14.8, 14.8], "In in the pure crystal": [10.3, 19.5, 19.5]}}, "PBEsol": {"mean_conductivity_at_300_K_without_free_carriers_W_per_m_K": {"pure": 23.3, "1e17 per cm³": 23.3, "1e18 per cm³": 23.3, "1e19 per cm³": 22.7, "1e20 per cm³": 19.2, "1e21 per cm³": 11.3}, "defects_per_cm3_that_lower_it_by": {"a tenth": 4.5e+19, "half": 9.1e+20}, "with_1e20_defects_per_cm3": {"fall_at_300_K_percent": 18, "added_thermal_resistivity_at_300_K_m_K_per_kW": 9.3, "conductivity_at_300_K_with_part_of_the_scattering_W_per_m_K": {"the change of mass alone": 21.6, "the change of the bonds alone": 18.5}, "other_conductivities_W_per_m_K": {"across c, at 300 K": {"pure": 26.2, "with_defects": 21.0}, "along c, at 300 K": {"pure": 17.5, "with_defects": 15.6}, "at 200 K": {"pure": 41.0, "with_defects": 30.7}, "at 400 K": {"pure": 16.3, "with_defects": 14.1}, "at 600 K": {"pure": 10.2, "with_defects": 9.24}, "with boundaries that limit free paths to 20 nm, at 300 K": {"pure": 5.48, "with_defects": 4.61}, "with boundaries that limit free paths to 100 nm, at 300 K": {"pure": 9.81, "with_defects": 7.72}, "with boundaries that limit free paths to 1000 nm, at 300 K": {"pure": 16.0, "with_defects": 12.5}}, "below_which_half_of_the_heat_is_carried_by_relaxation_times_at_300_K": {"frequency_THz": {"pure": 1.6}, "free_path_nm": {"pure": 190}}, "mean_scattering_rates_of_phonons_at_300_K_per_ns": {"0.5 THz": {"by_the_defects": 0.038, "by_their_mass_alone": 0.014, "by_their_bonds_alone": 0.025, "in_the_pure_crystal": 1.9}, "1 THz": {"by_the_defects": 0.61, "by_their_mass_alone": 0.21, "by_their_bonds_alone": 0.44, "in_the_pure_crystal": 8.4}, "1.5 THz": {"by_the_defects": 3.1, "by_their_mass_alone": 0.99, "by_their_bonds_alone": 2.6, "in_the_pure_crystal": 22}, "2 THz": {"by_the_defects": 7.8, "by_their_mass_alone": 1.9, "by_their_bonds_alone": 24, "in_the_pure_crystal": 40}, "3 THz": {"by_the_defects": 50, "by_their_mass_alone": 12, "by_their_bonds_alone": 70, "in_the_pure_crystal": 120}, "4 THz": {"by_the_defects": 94, "by_their_mass_alone": 30, "by_their_bonds_alone": 74, "in_the_pure_crystal": 190}}}, "lowest_resonance": {"frequency_THz": 3.9}, "the_guest's_neighbours": [{"to": "3 O", "distance_Å": 1.65, "stretching_constant_eV_per_Å2": 5.0}, {"to": "3 O", "distance_Å": 2.82, "stretching_constant_eV_per_Å2": -1.3}], "In's_neighbours_in_the_pure_crystal": [{"to": "6 O", "distance_Å": 2.19, "stretching_constant_eV_per_Å2": 4.1}], "principal_stiffnesses_against_moving_that_atom_alone_eV_per_Å2": {"Be": [5.4, 13.8, 13.9], "In in the pure crystal": [9.7, 18.4, 18.4]}}}, "agreement": "At 300 K, 1e20 of these defects per cm³ lower the mean conductivity by 17% in r²SCAN, 17% in HSE06 and 18% in PBEsol. So the methods agree closely on the added resistivity, whose largest value is 1.15 times the smallest. Beside that of the In that it replaces, the guest's mean stiffness is 29% lower in r²SCAN, 27% lower in HSE06 and 29% lower in PBEsol. In every method the change of the bonds alone scatters more than that of mass. The lowest resonance is at 4.1 THz in r²SCAN, 4.1 THz in HSE06 and 3.9 THz in PBEsol.", "structure": {"host": {"cell_in_Å": {"r²SCAN": {"a": 3.317, "c": 25.809}, "HSE06": {"a": 3.313, "c": 25.837}, "PBEsol": {"a": 3.317, "c": 25.791}}, "sites_in_r²SCAN": [["Zn", "3a", 0.0, 0.0, -0.0004], ["In", "3a", 0.0, 0.0, 0.2153], ["Ga", "3a", 0.0, 0.0, 0.4313], ["O", "3a", 0.0, 0.0, 0.0973], ["O", "3a", 0.0, 0.0, 0.3548], ["O", "3a", 0.0, 0.0, 0.507], ["O", "3a", 0.0, 0.0, 0.9232]], "starting_structure": "a calculated one from the Materials Project"}, "the_guest's_place_in_r²SCAN_as_fractions_of_the_cell": [0.0, 0.0, 0.247], "nearby_atoms_in_r²SCAN_in_Å_from_the_guest_with_x_along_a_and_y_in_the_plane_of_a_and_b": [["Be", 0.0, 0.0, 0.0], ["O", -1.41, 0.81, 0.23], ["O", 0.0, -1.62, 0.23], ["O", 1.41, 0.81, 0.23], ["O", 0.0, 0.0, 2.82], ["O", -1.78, -1.03, -1.99], ["O", 0.0, 2.06, -1.99], ["O", 1.78, -1.03, -1.99], ["Zn", -1.65, 0.95, 2.2], ["Zn", 0.0, -1.9, 2.2], ["Zn", 1.65, 0.95, 2.2], ["In", 1.63, -2.78, -0.85], ["In", 1.6, 2.8, -0.85], ["In", -1.6, 2.8, -0.85], ["In", 3.22, -0.02, -0.85], ["In", -3.22, -0.02, -0.85], ["In", -1.63, -2.78, -0.85]]}, "notes": {"on all the methods": ["These values are for this defect alone, spread at random, with no clusters or precipitates. The higher concentrations may be far more than the crystal can dissolve.", "A charged defect comes with free carriers or with other defects that balance its charge, and their own scattering is left out, as is any heat that carriers conduct. For a shallow dopant, the free carriers can scatter more than the dopant does.", "The charge's pull on the ions is included only within the supercell. In 16 tests in r²SCAN, carrying it on to 11 Å by Coulomb's law typically raised the added resistivity by about 10% (from −4 to +21%), so it's probably a little low here, unless other charges screen that pull. The rates at the lowest frequencies typically rose by half, and at most nearly threefold, while some others fell. In 56 more tests it moved the lowest resonance by over 10% in about a tenth, and at most by a factor of two.", "In r²SCAN the guest has moved 0.8 Å off the site of the In that it replaces, so it isn't a plain substitution.", "In r²SCAN the defect has less symmetry in the small supercell than in the large one. So where HSE06 and PBEsol split neighbours or stiffnesses that are alike in r²SCAN, that's probably their small supercell's doing.", "Spin–orbit coupling is left out.", "In r²SCAN, the added resistivity at 1e20 per cm³ changes by 0.13% without the finest mesh of wavevectors, by relaxation times, and by 4.3% if the second neighbours' own force constants come from the strain alone.", "The real material's atoms are disordered, which scatters phonons strongly. This ordered model conducts much better, so a defect lowers its conductivity by a larger share.", "The pure crystal's own force constants and scattering rates were calculated once beforehand, in 1,491 core-hours, which the runs below leave out.", "VASP prints its BRMIX warning once in a charged cell's first, rough run, since that starts from neutral atoms' density. That one is harmless."]}, "run_times": ["r²SCAN relaxation in VASP (63 atoms): 712 s on 16 vCPUs (Intel Xeon).", "r²SCAN force constants in VASP, 3 runs (63 atoms): 1,268 to 3,273 s each on 16 vCPUs (AMD EPYC, Intel Xeon).", "the change in the force constants, and the supercell's stability, 4 runs: 1 to 2 s each on 4 vCPUs (AMD EPYC, Intel Xeon).", "r²SCAN relaxation in VASP, 2 runs (175 atoms): 602 to 2,828 s each on 32 vCPUs (AMD EPYC).", "r²SCAN force constants in VASP, 3 runs (175 atoms): 2,464 to 3,885 s each on 32 vCPUs (AMD EPYC).", "the T-matrix, and the Boltzmann equation in phono3py, 3 runs: 191 to 399 s each on 16 vCPUs (AMD EPYC, Intel Xeon).", "the scattering's phase shifts, for any resonances, 3 runs: 69 to 85 s each on 16 vCPUs (Intel Xeon).", "HSE06 relaxation in VASP (63 atoms): 1,053 s on 16 vCPUs (AMD EPYC).", "HSE06 force constants in VASP, 5 runs (63 atoms): 1,793 to 2,121 s each on 16 vCPUs (AMD EPYC).", "PBEsol relaxation in VASP (63 atoms): 240 s on 16 vCPUs (AMD EPYC).", "PBEsol force constants in VASP (63 atoms): 1,712 s on 16 vCPUs (AMD EPYC)."]}